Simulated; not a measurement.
{"formula": "BaMg2Sb2", "space_group": "P-3m1", "property": "electric field gradients and quadrupole couplings", "method": {"name": "r²SCAN+rVV10", "program": "dft", "known_error": "In our tests on 74 crystals, 83 quadrupole couplings of various elements lay typically 10% from the measured ones, and within 25% four times in five, though small ones can be far off."}, "notes": ["The gradients are for atoms at rest. Vzz is the tensor's principal value of largest size. A coupling is the size of eQVzz/h, for the isotope's tabulated quadrupole moment Q (Stone, IAEA, INDC(NDS)-0833, 2021).", "Spin–orbit coupling is left out, which can move the gradients at and beside Sb. In our tests it moved some heavy elements' by next to nothing, and Bi's in Bi₂Se₃ by over half.", "The remaining notes are on the crystal's structure and ground state.", "Without spin–orbit coupling, a narrow gap in r²SCAN+rVV10 of a compound of Sb, Te, Hg or Tl can be too wide as well as too narrow.", "With spin–orbit coupling a gap in r²SCAN+rVV10 is usually too narrow, so it needn't be nearer the real one than the gap without."], "caution": "The crystal's structure or ground state is in some doubt; see the notes after the results.", "values": {"sites": {"Ba": {"Vzz_1e21_V_per_m2": -2.01, "asymmetry": 0.0, "isotope": "137Ba", "quadrupole_coupling_size_MHz": 11.5, "highest_NQR_line_MHz": 5.73}, "Mg": {"Vzz_1e21_V_per_m2": -0.011, "asymmetry": 0.0, "isotope": "25Mg", "quadrupole_coupling_size_MHz": 0.052, "highest_NQR_line_MHz": 0.016}, "Sb": {"Vzz_1e21_V_per_m2": -0.89, "asymmetry": 0.0, "Vzz_axis": "along c (towards a neighbouring Mg)", "isotope": "121Sb", "quadrupole_coupling_size_MHz": 11.7, "highest_NQR_line_MHz": 3.52}}}, "structure": {"cell": {"a": 4.773, "c": 8.144}, "sites": [["Ba", "1a", 0, 0, 0], ["Mg", "2d", "1/3", "2/3", 0.3764], ["Sb", "2d", "1/3", "2/3", 0.7315]], "relaxed_in": "r²SCAN+rVV10", "starting_structure": "a measured one from the Crystallography Open Database"}, "ground_state": {"method": "r²SCAN+rVV10", "program": "dft", "energy_above_hull_meV_per_atom": 0, "magnetic_order": "none"}, "notes_on_the_results": {"notes": ["By Löwdin's projections, Sb's p orbital along the axis of Vzz holds 1.54 electrons, and the two across it 1.54 each on average. These counts move charge from anions to cations, so they compare only between sites with like neighbours, and to about 0.03 electron. So small an imbalance says little about the gradient.", "The remaining notes are on the crystal's structure and ground state.", "Learned potentials relaxed some other structures of this formula and put them higher, and DFT didn't calculate them, so one may still be lower."]}, "run_times": {"this_property": ["r²SCAN+rVV10 single point with electric field gradients (5 atoms, 288 k-points): 5 s on 4 vCPUs (AMD EPYC).", "r²SCAN+rVV10 single point (5 atoms, 288 k-points): 5 s on 4 vCPUs (AMD EPYC).", "Together these used 40 vCPU-seconds."]}}